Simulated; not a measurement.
{"material": "amorphous Zn₆₈In₃₂ oxide", "nominal_atomic_percent": {"In": 14.81, "O": 53.7, "Zn": 31.48}, "how_its_cells_were_made": "The learned potential PET-MAD-S 1.6 cooled 6 melts of about 99 atoms (starting temperature 2700 to 3300 K) at 59 to 73 K/ps, with its pressure corrected to DFT's, to 45% of their starting temperature, and then to 300 K in a few ps. VASP, in r²SCAN+rVV10 without spin, then relaxed each glass's atoms and volume at 0 K. Springs kept the hot anions from pairing. So fast a quench leaves more disorder than a real glass has, and the composition may really crystallise or unmix.", "cell": "Number 6 of 6. One cell's values scatter about the glass's.", "atoms_in_the_cell": {"In": 16, "O": 56, "Zn": 32}, "structure": {"method": "A learned potential's quench, last relaxed in r²SCAN+rVV10 by our DFT code.", "cubic_cell_side_angstrom": 10.833, "positions_angstrom": {"In": [[8.23, 6.93, 0.72], [6.83, 3.69, 5.57], [8.92, 0.29, 4.78], [1.47, 2.32, 4.62], [1.16, 5.36, 3.9], [7.85, 8.26, 6.31], [8.2, 10.77, 8.65], [5.71, 0.58, 6.29], [4.32, 6.16, 6.01], [5.21, 1.24, 9.58], [0.62, 0.0, 2.52], [1.79, 2.32, 9.84], [0.59, 7.52, 0.68], [5.87, 4.72, 0.44], [5.82, 9.18, 3.9], [8.18, 10.69, 1.1]], "O": [[1.39, 4.22, 0.05], [2.43, 0.75, 3.44], [8.19, 1.95, 1.71], [1.7, 9.33, 6.71], [10.44, 4.13, 2.82], [2.61, 6.73, 4.84], [6.18, 4.62, 7.53], [8.34, 8.85, 0.06], [6.04, 7.53, 5.44], [2.34, 3.73, 3.26], [6.38, 10.65, 2.44], [3.8, 0.42, 0.27], [7.13, 10.16, 5.33], [10.55, 1.44, 3.94], [3.27, 4.61, 6.98], [9.27, 0.8, 10.24], [7.66, 2.07, 4.35], [4.15, 8.84, 2.63], [3.66, 2.51, 8.82], [6.59, 10.73, 10.38], [10.51, 6.57, 4.73], [0.8, 6.66, 7.46], [6.3, 3.03, 10.15], [1.83, 6.5, 2.03], [4.08, 5.28, 10.1], [6.84, 1.38, 7.91], [7.76, 4.94, 1.43], [8.68, 6.61, 7.3], [4.47, 10.73, 8.0], [4.89, 2.64, 2.11], [0.78, 9.61, 0.79], [8.74, 4.11, 9.55], [6.78, 7.6, 2.58], [9.61, 0.78, 6.82], [9.4, 10.16, 2.82], [6.88, 9.11, 7.97], [9.91, 9.33, 8.53], [0.58, 3.38, 8.42], [4.02, 7.41, 7.72], [4.54, 5.52, 1.86], [1.39, 1.63, 1.07], [1.18, 9.12, 3.86], [1.54, 0.3, 9.26], [4.97, 8.42, 0.01], [5.11, 2.4, 5.65], [9.61, 9.08, 5.48], [4.44, 9.88, 5.42], [8.65, 3.67, 6.73], [2.24, 8.01, 10.03], [9.82, 7.15, 2.12], [0.56, 3.98, 5.62], [6.74, 6.46, 10.08], [8.05, 5.14, 4.5], [5.3, 4.95, 4.6], [2.28, 1.32, 6.23], [10.14, 6.51, 10.21]], "Zn": [[4.97, 8.98, 7.22], [10.58, 4.64, 9.76], [10.74, 10.05, 6.92], [4.12, 7.15, 9.7], [7.55, 5.67, 8.54], [7.51, 3.14, 8.35], [2.54, 9.89, 10.58], [9.16, 2.73, 3.23], [10.07, 7.39, 8.48], [3.34, 1.5, 1.88], [5.13, 10.08, 1.07], [9.07, 5.48, 2.9], [0.88, 3.33, 1.7], [2.84, 5.32, 0.79], [2.63, 10.26, 4.9], [1.37, 4.81, 7.24], [2.62, 7.92, 3.22], [5.03, 7.37, 1.66], [4.29, 4.06, 3.26], [10.71, 10.39, 10.03], [3.55, 2.69, 6.75], [6.65, 8.64, 9.87], [10.21, 2.6, 7.08], [6.58, 6.24, 3.88], [6.46, 1.77, 2.77], [2.59, 0.08, 7.68], [8.24, 3.06, 0.21], [2.11, 7.92, 8.11], [10.03, 8.36, 3.64], [4.54, 4.3, 8.54], [0.98, 7.72, 5.66], [9.46, 5.32, 5.92]]}}, "density": {"method": "The volume that VASP's r²SCAN+rVV10 gave after the learned potential's quench.", "known_error": "It was 4% from the measured density (root mean square) in 45 oxide glasses and dense films.", "g_per_cm3": 6.3}, "thermal_conductivity": {"method": "Calculated by the harmonic theory of Allen and Feldman, in r²SCAN+rVV10 without spin, by our plane-wave PAW DFT code. That relaxed the cell's atoms again at its volume, to 0.003 eV/Å, and found its force constants by perturbation theory, at 500 eV and Γ. They were interpolated to 4×4×4 wavevectors, with the long-ranged forces of the Born charges. A mode's diffusivity sums its couplings to the others by the heat flux, and we gave that sum's delta function a Gaussian's standard deviation of 0.92 meV, which is four spacings of the lower half of the modes. The modes have Bose–Einstein statistics, and the structure is frozen at every temperature. Anharmonicity, the long free paths of sound waves, any electrons' heat and a film's interfaces are left out.", "known_error": "It usually reads low, and it failed its check on films. For about 55 bulk oxide glasses at room temperature, it gave a median 0.8 of the measured value, and 0.65 to 1.1 for eight in ten. About a quarter of those were measured as diffusivities, which we multiplied by our own heat capacities. For 19 oxide and nitride films the median was 0.8 too, but that range was 0.5 to 1.6, and it predicted the changes between one laboratory's films no better than assuming none. In–Zn and In–Ga–Zn oxides read 0.45 to 0.75, and no oxide of Hf or Zr could be checked. Other temperatures are nearly unchecked, and the cold values can be much lower still, as Si₃N₄'s was at 100 K.", "at_300_k_w_per_m_k": 0.855, "along_x_y_and_z_at_300_k_w_per_m_k": [0.805, 0.902, 0.859], "by_temperature_w_per_m_k": {"100 K": 0.496, "150 K": 0.645, "200 K": 0.744, "250 K": 0.811, "300 K": 0.855, "400 K": 0.908, "500 K": 0.936, "600 K": 0.952}}, "dielectric_response": {"method": "Perturbation theory in r²SCAN+rVV10 by our DFT code, on a shifted 2×2×2 mesh, with the ions' part from the harmonic modes at Γ. One soft mode can dominate that part in a cell.", "known_error": "These weren't themselves checked against measurements. In 356 oxide cells both constants were a median 2% above those of a method in VASP, whose static constant erred by about 25% against measured oxides. That one was 1.6 to 1.8 times too high for five of nine films with much La or Zr, and only 0.4 to 0.6 of the four highest measured constants, those of Nb₂O₅, SrTa₂O₆, LaLuO₃ and a bismuth borate.", "electronic_dielectric_constant": 4.52, "static_dielectric_constant": 15.6, "mean_born_charges_e": {"In": 3.24, "O": -2.13, "Zn": 2.12}}, "run_times": ["r²SCAN+rVV10 relaxation, perturbation theory with a field and Allen–Feldman sums in our DFT code (104 atoms): 749 s on 16 vCPUs (AMD EPYC)."]}